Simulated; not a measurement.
{"material": "Yb on O-terminated diamond(110)", "family": "contacts to diamond", "design": {"semiconductor": "diamond", "face": "(110)", "contact": "Yb", "termination": "O"}, "name": "Yb on O-terminated diamond(110)", "semiconductor": "diamond", "semiconductor_face": "(110)", "contact": "Yb", "contact_structure": "fcc", "contact_space_group": "Fm-3m", "spin": "none, so any magnetic order is left out", "terminating_element": "O", "segregated_element": null, "method": "Periodic cells of alternating semiconductor and contact, each with two interfaces and its own orientation of the contact, which takes the strain. The learned potential PET-MAD chose each cell's endings and arrangement. Our DFT code then relaxed all but the semiconductor's middle in r²SCAN (PAW, 480 eV). That build's own runs of the bulk crystals set its energies and levels against tables of the crystals' lattices, energies of formation and HSE06 band edges. Those tables and the comparison with measurements were made beforehand, with older builds of our DFT code. A barrier joins r²SCAN's Fermi level to the bulk's HSE06 band edges through the electrostatic potential in that middle, with spin–orbit coupling in the valence edge. It and the interface energy are means of the cell's two interfaces. The interface energy is against the bulk semiconductor and the strained contact, whose strain energy is r²SCAN's, at the chemical potentials given, which are in the middle of any range that is left free, and against the pure element for any added atoms. What any stress in that crystal adds to their difference is taken out. The comparison with measurements doesn't test that strain energy. The interface energy with no reservoir has each cell at the potentials that favour it least, of those that the two crystals allow. A relaxation has settled once its forces are under 0.12 eV/Å and the next step promises under 0.03 eV, or once they are under 0.35 eV/Å and two steps have gained under 0.03 eV.", "check_against_measurements": {"summary": "This method failed its comparison with measurements on such contacts. Against published hole barriers of 38 contacts on bare or terminated diamond, it was 0.62 eV off (root mean square), and 0.31 eV too high on average. The difference between two contacts or terminations was 0.66 eV off, which ties with the 0.67 eV of predicting none. Compounds and interface energies are unchecked. That comparison came before terminated faces were made to keep their order, and a rerun of most of those cases was no better. The calculated gap is 5.30 eV, against a measured 5.47 (as quoted by Baumann and Nemanich, Journal of Applied Physics 83, 2072, 1998). So these values are this method's, and aren't known to be a real contact's.", "properties": {}}, "notes": ["with one cell, the barrier is that of the arrangement found, and another search could give a different one", "the interface energy includes the added atoms' binding, against their own gas or crystal, so it can be negative", "every interface is clean and at 0 K; the search lets the outer 3 to 4 Å of each crystal mix, which for a reactive metal can take up most or all of the contact, as that may be only 11 Å thick", "the search is short and can miss the lowest arrangement, and the barriers have no image lowering or band bending", "the k-mesh is shifted to leave out the zone's centre, so states at a band's very edge aren't sampled; a negative barrier means that the Fermi level lies in the band, and its size is rough", "VASP supplied the band edges' small steps from the k-mesh to the true extrema, and the spin–orbit shift", "each face has one terminating atom for each of its outer atoms, and the search favoured arrangements that keep that layer on it under the contact"], "electron_barrier_eV": 2.96, "hole_barrier_eV": 2.33, "hse06_band_gap_eV": 5.3, "interface_energy_J_per_m2": -2.51, "interface_energy_with_no_reservoir_J_per_m2": -2.51, "values_are": "means over the cells", "cells_without_a_result": 0, "barrier_standard_error_eV": 0.52, "barrier_standard_error_is": "from the 0.52 eV by which such a contact's cells usually scatter", "chemical_potentials_against_the_elements_eV": {"C": 0.0, "Yb": 0.0}, "cells": [{"contact_face": "(100)", "contact_strains_percent": [2.7, -3.2], "area_angstrom2": 53.8, "formula": "C192O24Yb24", "electron_barrier_eV": 2.96, "hole_barrier_eV": 2.33, "interface_energy_J_per_m2": -2.51, "rough_electron_barriers_at_the_semiconductors_upper_and_lower_faces_from_the_field_in_its_middle_eV": [2.78, 3.15], "k_mesh": [4, 4, 1], "largest_force_eV_per_angstrom": 0.144, "relaxation_settled": true, "thickest_mixed_layer_angstrom": 0.0, "contact_atoms": 24, "contact_atoms_over_3.6_angstrom_from_the_semiconductors": 16, "structure_from_the_learned_potential": {"lattice_angstrom": [[0.0, 7.121, 0.0], [-7.553, 0.0, 0.0], [-3.19, -0.016, 40.327]], "species": ["Yb", "Yb", "Yb", "Yb", "Yb", "Yb", "Yb", "Yb", "O", "O", "O", "O", "O", "O", "O", "O", "O", "O", "O", "O", "C", "C", "C", "C", "C", "C", "C", "C", "C", "C", "C", "C", "C", "C", "C", "C", "C", "C", "C", "C", "C", "C", "C", "C", "C", "C", "C", "C", "C", "C", "C", "C", "C", "C", "C", "C", "C", "C", "C", "C", "C", "C", "C", "C", "C", "C", "C", "C", "C", "C", "C", "C", "C", "C", "C", "C", "C", "C", "C", "C", "C", "C", "C", "C", "C", "C", "C", "C", "C", "C", "C", "C", "C", "C", "C", "C", "C", "C", "C", "C", "C", "C", "C", "C", "C", "C", "C", "C", "C", "C", "C", "C", "C", "C", "C", "C", "C", "C", "C", "C", "C", "C", "C", "C", "C", "C", "C", "C", "C", "C", "C", "C", "C", "C", "C", "C", "C", "C", "C", "C", "C", "C", "C", "C", "C", "C", "C", "C", "C", "C", "C", "C", "C", "C", "C", "C", "C", "C", "C", "C", "C", "C", "C", "C", "C", "C", "C", "C", "C", "C", "C", "C", "C", "C", "C", "C", "C", "C", "C", "C", "C", "C", "C", "C", "C", "C", "C", "C", "C", "C", "C", "C", "C", "C", "C", "C", "C", "C", "C", "C", "C", "C", "C", "C", "C", "C", "C", "C", "C", "C", "C", "C", "O", "O", "O", "O", "O", "O", "O", "O", "O", "O", "O", "O", "Yb", "Yb", "Yb", "Yb", "Yb", "Yb", "Yb", "Yb", "Yb", "Yb", "Yb", "Yb", "Yb", "Yb", "Yb", "Yb"], "cartesian_positions_angstrom": [[-3.153, 2.218, -15.521], [-3.153, 5.778, -15.522], [-6.93, 2.226, -15.532], [-6.93, 5.787, -15.534], [-5.042, 4.438, -12.424], [-1.266, 3.578, -12.422], [-5.042, 0.878, -12.422], [-1.265, 0.018, -12.421], [-5.038, 2.71, -10.957], [-5.034, 6.269, -10.958], [-1.256, 5.297, -10.959], [-1.26, 1.738, -10.959], [-7.403, 3.47, -10.536], [-6.444, 4.534, -10.533], [-2.673, 3.468, -10.533], [-3.632, 4.539, -10.535], [-7.402, 7.032, -10.533], [-6.444, 0.979, -10.532], [-3.63, 0.982, -10.535], [-2.672, 7.032, -10.531], [-5.04, 2.512, -9.575], [-5.035, 6.073, -9.575], [-1.257, 5.5, -9.579], [-1.264, 1.937, -9.579], [-6.337, 5.306, -9.348], [-3.736, 1.75, -9.347], [-7.506, 6.26, -9.349], [-6.342, 1.749, -9.345], [-7.512, 2.702, -9.349], [-3.733, 5.308, -9.347], [-2.566, 2.7, -9.348], [-2.563, 6.26, -9.347], [-5.036, 3.549, -8.233], [-5.036, 7.111, -8.232], [-1.259, 4.462, -8.231], [-1.258, 0.899, -8.23], [-0.0, 0.017, -8.15], [-6.294, 0.871, -8.148], [-0.002, 3.578, -8.148], [-2.517, 0.017, -8.148], [-6.294, 4.43, -8.148], [-3.779, 0.871, -8.149], [-3.779, 4.43, -8.149], [-2.517, 3.577, -8.149], [-5.034, 2.663, -6.939], [-1.258, 5.35, -6.941], [-1.257, 1.79, -6.943], [-5.034, 6.222, -6.939], [-6.286, 1.778, -6.909], [-0.004, 6.231, -6.907], [-0.003, 2.67, -6.907], [-2.511, 6.232, -6.906], [-6.287, 5.338, -6.91], [-3.78, 5.339, -6.909], [-2.51, 2.671, -6.906], [-3.78, 1.779, -6.908], [-5.033, 3.565, -5.67], [-5.036, 0.004, -5.67], [-1.256, 4.449, -5.672], [-1.259, 0.89, -5.673], [0.002, 3.561, -5.657], [-2.516, 0.002, -5.657], [-6.292, 0.891, -5.658], [-3.775, 4.451, -5.658], [-3.778, 0.889, -5.657], [-6.29, 4.452, -5.657], [-2.514, 3.562, -5.657], [-0.001, 0.002, -5.656], [-5.035, 2.669, -4.409], [-1.258, 1.783, -4.406], [-5.036, 6.23, -4.408], [-1.258, 5.344, -4.407], [-3.777, 5.342, -4.403], [-7.554, 6.233, -4.401], [-2.517, 2.671, -4.403], [-7.553, 2.672, -4.402], [-6.294, 1.781, -4.402], [-6.294, 5.343, -4.401], [-2.517, 6.232, -4.402], [-3.776, 1.78, -4.403], [0.0, 0.0, -3.147], [-1.259, 4.451, -3.147], [0.0, 3.561, -3.147], [-1.259, 0.89, -3.147], [-5.036, 0.0, -3.147], [-6.294, 4.451, -3.147], [-5.036, 3.561, -3.147], [-6.294, 0.89, -3.147], [-2.518, 0.0, -3.147], [-3.777, 4.451, -3.147], [-2.518, 3.561, -3.147], [-3.777, 0.89, -3.147], [-6.294, 1.78, -1.888], [0.0, 6.231, -1.888], [-6.294, 5.341, -1.888], [0.0, 2.67, -1.888], [-3.777, 1.78, -1.888], [-5.036, 6.231, -1.888], [-3.777, 5.341, -1.888], [-5.036, 2.67, -1.888], [-1.259, 1.78, -1.888], [-2.518, 6.231, -1.888], [-1.259, 5.341, -1.888], [-2.518, 2.67, -1.888], [-5.036, 3.561, -0.629], [-6.294, 0.89, -0.629], [-5.036, 0.0, -0.629], [-6.294, 4.451, -0.629], [-2.518, 3.561, -0.629], [-3.777, 0.89, -0.629], [-2.518, 0.0, -0.629], [-3.777, 4.451, -0.629], [0.0, 3.561, -0.629], [-1.259, 0.89, -0.629], [0.0, 0.0, -0.629], [-1.259, 4.451, -0.629], [-3.777, 5.341, 0.629], [-5.036, 2.67, 0.629], [-3.777, 1.78, 0.629], [-5.036, 6.231, 0.629], [-1.259, 5.341, 0.629], [-2.518, 2.67, 0.629], [-1.259, 1.78, 0.629], [-2.518, 6.231, 0.629], [-6.294, 5.341, 0.629], [-7.553, 2.67, 0.629], [-6.294, 1.78, 0.629], [-7.553, 6.231, 0.629], [-2.518, 0.0, 1.888], [-3.777, 4.451, 1.888], [-2.518, 3.561, 1.888], [-3.777, 0.89, 1.888], [0.0, 0.0, 1.888], [-1.259, 4.451, 1.888], [0.0, 3.561, 1.888], [-1.259, 0.89, 1.888], [-5.036, 0.0, 1.888], [-6.294, 4.451, 1.888], [-5.036, 3.561, 1.888], [-6.294, 0.89, 1.888], [-1.259, 1.78, 3.147], [-2.518, 6.231, 3.147], [-1.259, 5.341, 3.147], [-2.518, 2.67, 3.147], [-6.294, 1.78, 3.147], [-7.553, 6.231, 3.147], [-6.294, 5.341, 3.147], [-7.553, 2.67, 3.147], [-3.777, 1.78, 3.147], [-5.036, 6.231, 3.147], [-3.777, 5.341, 3.147], [-5.036, 2.67, 3.147], [-0.001, -0.001, 4.404], [-5.039, -0.002, 4.405], [-3.78, 0.89, 4.403], [-0.0, 3.56, 4.401], [-5.041, 3.562, 4.403], [-1.26, 0.891, 4.403], [-3.778, 4.449, 4.402], [-6.298, 4.451, 4.408], [-2.52, 0.003, 4.409], [-2.518, 3.562, 4.409], [-1.26, 4.451, 4.401], [-6.297, 0.889, 4.408], [-5.038, 6.227, 5.661], [-7.554, 6.232, 5.661], [-3.776, 1.779, 5.66], [-5.036, 2.67, 5.658], [0.001, 2.67, 5.658], [-1.263, 1.781, 5.659], [-3.774, 5.342, 5.656], [-1.261, 5.34, 5.659], [-2.517, 6.229, 5.672], [-6.299, 5.344, 5.672], [-2.52, 2.669, 5.674], [-6.293, 1.783, 5.671], [-3.772, 4.452, 6.907], [-3.772, 0.892, 6.911], [-1.265, 0.893, 6.91], [-5.042, 3.559, 6.91], [-7.549, 3.559, 6.911], [-5.042, 7.121, 6.91], [-1.264, 4.45, 6.91], [-7.549, 7.122, 6.912], [-6.296, 4.441, 6.942], [-2.518, 0.009, 6.944], [-2.519, 3.568, 6.947], [-6.294, 0.883, 6.941], [-1.262, 1.8, 8.152], [-3.779, 5.36, 8.15], [-3.778, 1.801, 8.151], [-7.552, 2.652, 8.15], [-5.038, 2.652, 8.151], [-5.039, 6.212, 8.149], [-7.554, 6.212, 8.15], [-1.262, 5.36, 8.152], [-6.296, 5.334, 8.231], [-6.294, 1.771, 8.233], [-2.52, 2.679, 8.237], [-2.519, 6.238, 8.234], [-4.994, 7.09, 9.348], [-3.824, 0.921, 9.346], [-1.217, 0.921, 9.349], [-3.823, 4.48, 9.346], [-0.045, 3.532, 9.347], [-0.048, 7.091, 9.347], [-1.216, 4.48, 9.348], [-4.994, 3.532, 9.347], [-6.296, 4.296, 9.58], [-6.298, 0.73, 9.58], [-2.52, 0.159, 9.578], [-2.52, 3.721, 9.579], [-3.928, 1.695, 10.529], [-1.114, 5.254, 10.529], [-1.112, 1.693, 10.532], [-3.933, 5.252, 10.528], [-4.893, 6.316, 10.534], [-0.151, 2.757, 10.531], [-0.147, 6.317, 10.531], [-4.894, 2.756, 10.531], [-6.298, 4.49, 10.963], [-2.521, 7.08, 10.96], [-6.3, 0.927, 10.962], [-2.517, 3.518, 10.96], [-6.3, 6.22, 12.425], [-6.3, 2.659, 12.423], [-2.523, 1.8, 12.424], [-2.524, 5.361, 12.422], [-0.646, 0.446, 15.532], [-0.646, 4.007, 15.532], [-4.422, 0.44, 15.53], [-4.422, 4.0, 15.529], [-2.547, 2.17, 18.615], [-6.324, 2.252, 18.616], [-2.548, 5.731, 18.615], [-6.324, 5.813, 18.616], [-0.668, 0.469, 21.712], [-4.444, 0.383, 21.712], [-0.668, 4.029, 21.712], [-4.444, 3.944, 21.712]]}, "structure_relaxed_in_r2scan": {"lattice_angstrom": [[0.0, 7.121, 0.0], [-7.553, 0.0, 0.0], [-3.159, 0.006, 38.825]], "species": ["Yb", "Yb", "Yb", "Yb", "Yb", "Yb", "Yb", "Yb", "O", "O", "O", "O", "O", "O", "O", "O", "O", "O", "O", "O", "C", "C", "C", "C", "C", "C", "C", "C", "C", "C", "C", "C", "C", "C", "C", "C", "C", "C", "C", "C", "C", "C", "C", "C", "C", "C", "C", "C", "C", "C", "C", "C", "C", "C", "C", "C", "C", "C", "C", "C", "C", "C", "C", "C", "C", "C", "C", "C", "C", "C", "C", "C", "C", "C", "C", "C", "C", "C", "C", "C", "C", "C", "C", "C", "C", "C", "C", "C", "C", "C", "C", "C", "C", "C", "C", "C", "C", "C", "C", "C", "C", "C", "C", "C", "C", "C", "C", "C", "C", "C", "C", "C", "C", "C", "C", "C", "C", "C", "C", "C", "C", "C", "C", "C", "C", "C", "C", "C", "C", "C", "C", "C", "C", "C", "C", "C", "C", "C", "C", "C", "C", "C", "C", "C", "C", "C", "C", "C", "C", "C", "C", "C", "C", "C", "C", "C", "C", "C", "C", "C", "C", "C", "C", "C", "C", "C", "C", "C", "C", "C", "C", "C", "C", "C", "C", "C", "C", "C", "C", "C", "C", "C", "C", "C", "C", "C", "C", "C", "C", "C", "C", "C", "C", "C", "C", "C", "C", "C", "C", "C", "C", "C", "C", "C", "C", "C", "C", "C", "C", "C", "C", "C", "O", "O", "O", "O", "O", "O", "O", "O", "O", "O", "O", "O", "Yb", "Yb", "Yb", "Yb", "Yb", "Yb", "Yb", "Yb", "Yb", "Yb", "Yb", "Yb", "Yb", "Yb", "Yb", "Yb"], "cartesian_positions_angstrom": [[-3.157, 2.221, -15.397], [-3.114, 5.786, -15.4], [-6.933, 2.225, -15.399], [-6.891, 5.781, -15.398], [-4.978, 4.607, -12.204], [-1.314, 3.405, -12.204], [-5.093, 1.046, -12.202], [-1.203, -0.158, -12.204], [-4.927, 2.842, -10.926], [-5.143, 6.403, -10.926], [-1.368, 5.169, -10.926], [-1.148, 1.608, -10.927], [-7.414, 3.475, -10.497], [-6.433, 4.536, -10.497], [-2.559, 3.236, -10.584], [-3.734, 4.774, -10.582], [-7.51, 6.796, -10.584], [-6.336, 1.213, -10.581], [-3.637, 0.977, -10.497], [-2.654, 7.035, -10.497], [-4.967, 2.59, -9.522], [-5.102, 6.15, -9.522], [-1.327, 5.422, -9.522], [-1.19, 1.861, -9.523], [-6.368, 5.315, -9.323], [-3.702, 1.755, -9.322], [-7.577, 6.215, -9.394], [-6.27, 1.796, -9.393], [-7.479, 2.697, -9.322], [-3.8, 5.356, -9.393], [-2.492, 2.655, -9.394], [-2.591, 6.258, -9.322], [-5.014, 3.565, -8.227], [-5.056, 7.126, -8.227], [-1.279, 4.446, -8.228], [-1.238, 0.885, -8.229], [-0.002, 0.009, -8.176], [-6.291, 0.882, -8.176], [-0.001, 3.578, -8.137], [-2.516, 0.017, -8.137], [-6.293, 4.434, -8.137], [-3.778, 0.873, -8.137], [-3.779, 4.443, -8.176], [-2.515, 3.569, -8.177], [-5.033, 2.662, -6.942], [-1.261, 5.348, -6.943], [-1.257, 1.786, -6.942], [-5.038, 6.224, -6.942], [-6.294, 1.778, -6.922], [-0.002, 6.233, -6.923], [-0.005, 2.672, -6.906], [-2.513, 6.232, -6.906], [-6.29, 5.339, -6.906], [-3.779, 5.339, -6.923], [-2.516, 2.672, -6.924], [-3.781, 1.778, -6.906], [-5.035, 3.562, -5.674], [-5.036, 0.001, -5.672], [-1.26, 4.448, -5.674], [-1.259, 0.888, -5.672], [-0.001, 3.559, -5.656], [-2.518, -0.002, -5.655], [-6.294, 0.891, -5.665], [-3.777, 4.452, -5.665], [-3.778, 0.891, -5.655], [-6.294, 4.452, -5.656], [-2.518, 3.558, -5.666], [-0.0, -0.001, -5.665], [-5.037, 2.67, -4.41], [-1.26, 1.782, -4.409], [-5.035, 6.229, -4.409], [-1.258, 5.341, -4.41], [-3.777, 5.339, -4.406], [-7.555, 6.233, -4.406], [-2.518, 2.672, -4.406], [-7.553, 2.67, -4.402], [-6.294, 1.778, -4.406], [-6.295, 5.342, -4.402], [-2.517, 6.23, -4.402], [-3.778, 1.782, -4.402], [0.0, 0.0, -3.147], [-1.259, 4.451, -3.147], [0.0, 3.561, -3.147], [-1.259, 0.89, -3.147], [-5.036, 0.0, -3.147], [-6.294, 4.451, -3.147], [-5.036, 3.561, -3.147], [-6.294, 0.89, -3.147], [-2.518, 0.0, -3.147], [-3.777, 4.451, -3.147], [-2.518, 3.561, -3.147], [-3.777, 0.89, -3.147], [-6.294, 1.78, -1.888], [0.0, 6.231, -1.888], [-6.294, 5.341, -1.888], [0.0, 2.67, -1.888], [-3.777, 1.78, -1.888], [-5.036, 6.231, -1.888], [-3.777, 5.341, -1.888], [-5.036, 2.67, -1.888], [-1.259, 1.78, -1.888], [-2.518, 6.231, -1.888], [-1.259, 5.341, -1.888], [-2.518, 2.67, -1.888], [-5.036, 3.561, -0.629], [-6.294, 0.89, -0.629], [-5.036, 0.0, -0.629], [-6.294, 4.451, -0.629], [-2.518, 3.561, -0.629], [-3.777, 0.89, -0.629], [-2.518, 0.0, -0.629], [-3.777, 4.451, -0.629], [0.0, 3.561, -0.629], [-1.259, 0.89, -0.629], [0.0, 0.0, -0.629], [-1.259, 4.451, -0.629], [-3.777, 5.341, 0.629], [-5.036, 2.67, 0.629], [-3.777, 1.78, 0.629], [-5.036, 6.231, 0.629], [-1.259, 5.341, 0.629], [-2.518, 2.67, 0.629], [-1.259, 1.78, 0.629], [-2.518, 6.231, 0.629], [-6.294, 5.341, 0.629], [-7.553, 2.67, 0.629], [-6.294, 1.78, 0.629], [-7.553, 6.231, 0.629], [-2.518, 0.0, 1.888], [-3.777, 4.451, 1.888], [-2.518, 3.561, 1.888], [-3.777, 0.89, 1.888], [0.0, 0.0, 1.888], [-1.259, 4.451, 1.888], [0.0, 3.561, 1.888], [-1.259, 0.89, 1.888], [-5.036, 0.0, 1.888], [-6.294, 4.451, 1.888], [-5.036, 3.561, 1.888], [-6.294, 0.89, 1.888], [-1.259, 1.78, 3.147], [-2.518, 6.231, 3.147], [-1.259, 5.341, 3.147], [-2.518, 2.67, 3.147], [-6.294, 1.78, 3.147], [-7.553, 6.231, 3.147], [-6.294, 5.341, 3.147], [-7.553, 2.67, 3.147], [-3.777, 1.78, 3.147], [-5.036, 6.231, 3.147], [-3.777, 5.341, 3.147], [-5.036, 2.67, 3.147], [0.001, -0.003, 4.408], [-5.036, 0.001, 4.402], [-3.776, 0.891, 4.402], [-0.001, 3.561, 4.403], [-5.036, 3.559, 4.402], [-1.257, 0.889, 4.403], [-3.775, 4.449, 4.401], [-6.295, 4.448, 4.409], [-2.517, 0.002, 4.41], [-2.515, 3.562, 4.409], [-1.259, 4.454, 4.408], [-6.296, 0.889, 4.409], [-5.036, 6.231, 5.654], [-7.552, 6.23, 5.67], [-3.775, 1.779, 5.656], [-5.036, 2.671, 5.656], [0.0, 2.672, 5.659], [-1.258, 1.779, 5.658], [-3.775, 5.34, 5.653], [-1.259, 5.341, 5.67], [-2.516, 6.229, 5.673], [-6.294, 5.342, 5.673], [-2.516, 2.669, 5.673], [-6.295, 1.781, 5.672], [-3.77, 4.458, 6.905], [-3.774, 0.887, 6.905], [-1.26, 0.889, 6.912], [-5.036, 3.563, 6.904], [-7.551, 3.562, 6.912], [-5.041, 7.114, 6.905], [-1.262, 4.458, 6.932], [-7.549, 7.114, 6.931], [-6.296, 4.443, 6.943], [-2.514, 0.007, 6.943], [-2.518, 3.571, 6.942], [-6.293, 0.88, 6.942], [-1.258, 1.796, 8.144], [-3.774, 5.36, 8.143], [-3.776, 1.792, 8.133], [-7.552, 2.656, 8.144], [-5.035, 2.658, 8.133], [-5.037, 6.212, 8.144], [-7.548, 6.217, 8.195], [-1.263, 5.356, 8.195], [-6.302, 5.334, 8.238], [-6.28, 1.786, 8.221], [-2.531, 2.665, 8.22], [-2.509, 6.238, 8.239], [-4.979, 7.1, 9.328], [-3.801, 0.908, 9.332], [-1.196, 0.925, 9.347], [-3.831, 4.472, 9.328], [-0.061, 3.527, 9.348], [0.018, 7.132, 9.418], [-1.275, 4.441, 9.418], [-5.01, 3.543, 9.332], [-6.318, 4.312, 9.558], [-6.241, 0.814, 9.526], [-2.493, 0.14, 9.558], [-2.569, 3.637, 9.525], [-3.914, 1.631, 10.512], [-1.244, 5.027, 10.599], [-1.123, 1.704, 10.519], [-3.902, 5.223, 10.507], [-4.908, 6.349, 10.507], [-0.133, 2.747, 10.519], [-0.013, 6.544, 10.598], [-4.896, 2.819, 10.512], [-6.296, 4.528, 10.949], [-2.514, 7.045, 10.949], [-6.182, 1.066, 10.934], [-2.629, 3.385, 10.933], [-6.353, 6.356, 12.231], [-6.279, 2.768, 12.301], [-2.534, 1.683, 12.301], [-2.459, 5.216, 12.231], [-0.691, 0.445, 15.381], [-0.66, 3.999, 15.382], [-4.478, 0.457, 15.363], [-4.426, 4.016, 15.363], [-2.518, 2.228, 18.088], [-6.29, 2.23, 18.087], [-2.518, 5.789, 18.081], [-6.29, 5.79, 18.081], [-0.629, 0.448, 20.715], [-4.406, 0.449, 20.718], [-0.629, 4.01, 20.714], [-4.406, 4.01, 20.717]]}}], "notes_on_the_results": {"notes": ["Yb's 4f shell is in the valence; the metal's lattice, and so the strain energy that the interface energy rests on, depends on how that shell is treated", "a thin film of so reactive a metal may not keep the strain whose energy is taken out of the interface energy, and that strain energy is worth about 0.03 J/m², or 1% of the interface energy", "in the cell the relaxation counts as settled only because its last two steps gained under 0.03 eV, so its energy could fall further", "the learned potential has this contact's own cell up to 9% from r²SCAN's, so its choice of cells is less sure"]}, "run_times": ["structure search with the learned potential PET-MAD, 5 runs (157 to 240 atoms): 1,105 to 1,947 s each on 16 vCPUs (AMD EPYC).", "r²SCAN relaxation in our DFT code (240 atoms): 4,534 s on 16 vCPUs (Intel Xeon).", "r²SCAN relaxation of a contact's cell in our DFT code (240 atoms): 380 s on 16 vCPUs (AMD EPYC).", "r²SCAN single point of a contact's cell in our DFT code (240 atoms): 192 s on 16 vCPUs (AMD EPYC).", "r²SCAN single point of the bulk semiconductor in our DFT code (2 atoms): 3 s on 16 vCPUs (AMD EPYC).", "r²SCAN single points of the bulk references in our DFT code, 3 runs (1 to 2 atoms): 3 to 8 s each on 8 vCPUs (AMD EPYC, Intel Xeon).", "r²SCAN relaxation of the bulk contact, strained and unstrained, in our DFT code (1 atoms): 18 s on 4 vCPUs (AMD EPYC)."]}